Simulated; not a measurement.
{"material": "amorphous SiO₂/largely crystalline HfO₂ with an oxide layer of 75% Pb and 25% Ce", "family": "dipole layers between amorphous silica and largely crystalline hafnia", "design": {"dopant": "Pb", "codopant": "Ce", "share": 25}, "added_cations_1e14_per_cm2": {"Ce": 1.81, "Pb": 5.44}, "method": "Learned potentials made this structure. NEP89 quenched the two films, and PET-MAD relaxed them, and then, with every mass set to 25 u, melted the middle of the stack at 5000 K, held it at 3200 K for 4.5 ps, cooled it to 1400 K in 9 ps and then to 100 K, and relaxed it. r²SCAN at 500 eV (PAW, Γ point, dipole correction) then relaxed it for up to 12 steps, towards 0.12 eV/Å. Atoms tagged 0 stayed where the potentials put them, and those tagged 2 moved as one body. The undoped stacks' and crystalline oxides' values were calculated beforehand in the DFT code, with the same PAW files. A threshold shift is the vacuum step of a blank, which is the same stack with a layer of HfO₂, less this stack's.", "check_against_measurements": "This method missed its check: for six elements, differences between mean shifts were 0.32 V off, where 0.25 was allowed and predicting no change gives 0.44. That supports a large change's direction, and not its size. The other quantities are unchecked. No measured shift was compared for Ce. No measured shift was compared for Pb.", "limits": "There is no silicon channel, gate metal or fixed charge, and the layer was put at the interface by hand. The potentials have no explicit long-range electrostatics. PET-MAD's energies favour large dipoles more than r²SCAN's do, so it probably exaggerates differences between layers. The slab's free faces can set its gap. The melt's height is fixed by an assumed volume for each oxide, which the added thickness mostly repeats.", "note": "This is one small glass. Its step scatters from glass to glass by 0.6 to 1.2 V, depending on the layer, so only the mean of many is a prediction. A state's shares are as the DFT code divides it among the atoms, and another division would give other shares.", "zero_of_the_shifts": "The blank only adds HfO₂ to HfO₂, which should shift nothing, yet its vacuum step lies 0.26 ± 0.05 V from that of the stack with no layer, for an unknown cause. So the zero of these shifts is unsure by about that much, and those from the blank were mostly more negative than the measured ones.", "threshold_shift_of_all_cells_V": {"mean": -0.707, "standard_error": 0.065, "cells": 122, "mean_from_the_stack_with_no_layer": -0.448}, "r2SCAN": {"vacuum_step_hafnia_less_silica_eV": -1.131, "slab_gap_eV": 1.688, "highest_filled_state_shares": {"O": 0.87, "Si": 0.0, "Hf": 0.03, "Pb": 0.08, "Ce": 0.01}, "lowest_empty_state_shares": {"O": 0.04, "Si": 0.0, "Hf": 0.0, "Pb": 0.0, "Ce": 0.95}, "threshold_shift_V": -0.571, "largest_force_left_eV_per_angstrom": 0.112, "dopants": {"Ce": {"effective_coordination_number": 4.99, "oxygen_bond_angstrom": 2.239, "share_of_its_oxygens_on_Si": 0.0, "share_of_its_oxygens_on_Hf": 0.89}, "Pb": {"effective_coordination_number": 3.5, "oxygen_bond_angstrom": 2.381, "share_of_its_oxygens_on_Si": 0.1, "share_of_its_oxygens_on_Hf": 0.85}}, "Si_O_Si_bridges": 45, "oxygens_on_one_Si": 6, "O_O_bonds": 0}, "structure_from_the_learned_potentials": {"cell_angstrom": [10.5, 10.5, 30.0], "elements": "O O O O O Si Si Si Si O Si Si O O O O O O O O Si Si O O Si Si O O O O Si O O Si Si O O Si O O Si Si Si Si O Si O O O O O O Si Si O O O Si O O O O O Si O O O O O Si O O Hf O Hf Hf Hf Hf O O O O O O O O O O O Hf O O O O O O O O O O O O O O Hf Hf Hf O O O O O Hf Hf Hf O O O O O Hf Hf Hf Hf Hf Hf O Hf O Hf Hf O O O O O Hf Hf O O Hf O O O Pb O O O O Pb Pb Pb O O O Ce O O Pb O Pb Ce", "tags": "011010011110010011100101011000111100001111111011100001110000000000111001221111211121211221222121121212211212212121211212122122221122111121222112111111111111111111", "positions_angstrom": [[1.5, 6.109, 8.822], [8.28, 1.445, 12.234], [8.828, 0.628, 9.998], [9.453, 1.032, 5.495], [5.512, 6.985, 11.798], [4.208, 8.184, 6.5], [9.647, 2.476, 6.29], [8.812, 6.165, 13.092], [10.09, 8.245, 11.669], [4.082, 9.285, 11.055], [7.432, 3.886, 9.732], [3.072, 6.487, 8.689], [7.533, 4.379, 8.192], [9.728, 4.959, 12.436], [8.498, 3.562, 5.877], [2.8, 2.696, 7.814], [2.15, 1.508, 10.075], [0.975, 3.782, 10.815], [7.262, 5.598, 13.151], [9.347, 2.106, 7.853], [7.524, 4.675, 6.605], [10.036, 4.502, 10.92], [7.769, 8.031, 7.934], [2.976, 2.676, 12.252], [6.704, 9.218, 7.964], [0.131, 6.866, 9.152], [8.871, 3.527, 10.403], [3.265, 4.152, 5.73], [8.193, 6.123, 6.221], [9.105, 8.671, 5.694], [1.667, 2.407, 11.343], [9.721, 0.553, 14.232], [6.797, 2.406, 9.93], [9.73, 0.743, 12.636], [9.963, 10.041, 6.007], [0.976, 9.902, 5.487], [5.645, 8.907, 6.779], [2.952, 1.328, 8.679], [6.195, 0.328, 11.086], [0.52, 1.624, 12.194], [6.023, 5.474, 12.083], [4.057, 7.671, 11.484], [7.518, 1.232, 10.797], [3.523, 3.776, 13.365], [0.708, 7.591, 12.584], [2.338, 2.895, 6.258], [9.849, 9.789, 11.985], [3.493, 6.794, 10.233], [6.578, 4.902, 10.658], [3.351, 7.867, 7.854], [0.69, 3.065, 6.126], [9.98, 10.101, 7.629], [4.397, 5.188, 6.368], [5.061, 10.182, 10.101], [5.858, 9.04, 9.304], [3.71, 2.98, 14.788], [5.934, 4.643, 6.165], [2.359, 10.478, 6.102], [3.961, 5.355, 7.937], [3.424, 9.337, 5.68], [2.252, 0.192, 7.735], [2.692, 1.472, 5.508], [4.458, 0.77, 8.943], [8.807, 7.499, 6.827], [10.143, 7.243, 7.69], [4.354, 6.725, 5.754], [0.076, 8.164, 10.11], [9.789, 5.735, 9.914], [4.954, 4.432, 12.775], [9.003, 0.622, 8.41], [7.481, 0.161, 7.981], [3.327, 7.585, 12.913], [3.973, 5.125, 24.084], [5.123, 3.374, 24.509], [7.937, 8.488, 20.31], [1.823, 6.76, 13.954], [10.315, 10.225, 18.047], [4.314, 2.139, 16.617], [10.373, 3.384, 24.513], [1.018, 5.299, 18.383], [9.188, 6.587, 20.069], [9.574, 8.886, 16.723], [2.681, 3.382, 24.459], [6.71, 6.812, 20.876], [5.443, 5.125, 22.695], [9.255, 10.062, 20.024], [1.469, 6.871, 20.882], [5.442, 8.627, 22.692], [10.369, 10.383, 24.508], [2.337, 8.778, 20.294], [7.927, 10.381, 24.458], [7.969, 8.631, 22.501], [5.444, 1.628, 22.69], [6.984, 8.546, 18.62], [2.678, 10.378, 24.455], [7.832, 1.895, 19.538], [9.445, 6.488, 14.52], [2.722, 1.634, 22.5], [4.363, 8.065, 16.652], [2.72, 8.632, 22.496], [2.861, 2.502, 17.965], [5.12, 10.377, 24.505], [5.118, 6.875, 24.507], [1.884, 8.285, 15.335], [7.73, 5.069, 20.303], [1.308, 10.384, 22.982], [9.448, 1.628, 20.554], [7.971, 5.13, 22.503], [10.369, 6.88, 24.509], [8.814, 3.261, 16.159], [7.926, 6.884, 24.458], [1.939, 5.758, 15.851], [6.561, 3.378, 22.983], [7.56, 2.683, 17.556], [1.311, 3.384, 22.984], [7.193, 8.661, 15.443], [1.563, 3.537, 20.792], [7.973, 1.633, 22.502], [0.317, 1.632, 19.139], [7.93, 3.381, 24.46], [5.888, 1.601, 20.205], [3.97, 8.626, 24.081], [9.221, 8.63, 24.086], [0.367, 5.272, 20.197], [6.557, 6.877, 22.984], [9.224, 5.13, 24.087], [2.676, 6.882, 24.451], [3.976, 1.627, 24.084], [3.576, 10.441, 19.599], [2.381, 1.684, 19.865], [6.559, 10.379, 22.983], [0.192, 8.632, 22.696], [6.447, 3.51, 20.932], [1.402, 0.035, 20.912], [1.146, 8.743, 18.679], [9.408, 3.811, 20.528], [9.224, 1.633, 24.087], [8.416, 10.273, 15.591], [0.194, 1.636, 22.696], [2.722, 5.127, 22.498], [1.306, 6.881, 22.98], [7.424, 4.464, 18.485], [1.005, 0.528, 16.746], [0.192, 5.131, 22.694], [7.309, 2.981, 14.409], [6.811, 0.778, 14.961], [5.652, 1.417, 18.218], [6.023, 3.167, 16.344], [2.428, 4.939, 13.39], [1.91, 10.496, 14.898], [3.91, 4.791, 20.512], [0.876, 3.634, 16.729], [3.646, 7.793, 19.152], [6.51, 10.263, 20.851], [8.734, 7.411, 12.024], [5.026, 9.324, 18.13], [4.112, 2.571, 20.375], [4.122, 0.224, 16.204], [5.309, 9.449, 14.554], [8.59, 0.76, 17.298], [8.323, 6.972, 16.475], [2.278, 7.24, 17.233]]}, "structure_after_r2SCAN": {"cell_angstrom": [10.5, 10.5, 30.0], "elements": "O O O O O Si Si Si Si O Si Si O O O O O O O O Si Si O O Si Si O O O O Si O O Si Si O O Si O O Si Si Si Si O Si O O O O O O Si Si O O O Si O O O O O Si O O O O O Si O O Hf O Hf Hf Hf Hf O O O O O O O O O O O Hf O O O O O O O O O O O O O O Hf Hf Hf O O O O O Hf Hf Hf O O O O O Hf Hf Hf Hf Hf Hf O Hf O Hf Hf O O O O O Hf Hf O O Hf O O O Pb O O O O Pb Pb Pb O O O Ce O O Pb O Pb Ce", "tags": "011010011110010011100101011000111100001111111011100001110000000000111001221111211121211221222121121212211212212121211212122122221122111121222112111111111111111111", "positions_angstrom": [[1.5, 6.109, 8.822], [8.376, 1.442, 12.224], [8.844, 0.608, 9.996], [9.453, 1.032, 5.495], [5.624, 7.169, 11.608], [4.208, 8.184, 6.5], [9.647, 2.476, 6.29], [8.91, 6.446, 13.049], [10.287, 8.416, 11.584], [4.053, 9.367, 10.992], [7.532, 3.943, 9.754], [3.072, 6.487, 8.689], [7.533, 4.379, 8.192], [9.73, 5.143, 12.434], [8.498, 3.562, 5.877], [2.8, 2.696, 7.814], [2.173, 1.607, 10.076], [1.055, 3.987, 10.789], [7.336, 5.932, 13.12], [9.347, 2.106, 7.853], [7.524, 4.675, 6.605], [10.089, 4.65, 10.937], [7.769, 8.031, 7.934], [3.096, 2.904, 12.148], [6.704, 9.218, 7.964], [0.171, 6.942, 9.145], [8.993, 3.605, 10.385], [3.265, 4.152, 5.73], [8.193, 6.123, 6.221], [9.105, 8.671, 5.694], [1.752, 2.606, 11.295], [9.887, 0.711, 14.194], [6.884, 2.475, 10.0], [9.895, 0.889, 12.599], [9.963, 10.041, 6.007], [0.976, 9.902, 5.487], [5.645, 8.907, 6.779], [2.952, 1.328, 8.679], [6.23, 0.361, 11.076], [0.595, 1.906, 12.206], [6.142, 5.697, 12.019], [4.119, 7.765, 11.415], [7.57, 1.248, 10.816], [3.609, 4.029, 13.254], [0.886, 7.62, 12.403], [2.338, 2.895, 6.258], [10.244, 9.976, 11.938], [3.495, 6.829, 10.232], [6.745, 5.012, 10.669], [3.351, 7.867, 7.854], [0.69, 3.065, 6.126], [9.98, 10.101, 7.629], [4.397, 5.188, 6.368], [5.09, 10.223, 10.088], [5.876, 9.06, 9.313], [3.842, 3.258, 14.672], [5.934, 4.643, 6.165], [2.359, 10.478, 6.102], [3.961, 5.355, 7.937], [3.424, 9.337, 5.68], [2.252, 0.192, 7.735], [2.692, 1.472, 5.508], [4.458, 0.77, 8.943], [8.807, 7.499, 6.827], [10.143, 7.243, 7.69], [4.354, 6.725, 5.754], [0.181, 8.305, 10.003], [9.784, 5.892, 9.958], [5.031, 4.704, 12.696], [9.003, 0.622, 8.41], [7.481, 0.161, 7.981], [3.521, 7.714, 12.907], [4.313, 5.802, 23.904], [5.463, 4.051, 24.329], [8.241, 9.162, 20.136], [1.977, 6.997, 13.905], [10.604, 10.838, 17.909], [4.614, 2.596, 16.463], [10.713, 4.06, 24.333], [1.345, 5.918, 18.266], [9.495, 7.232, 19.874], [9.782, 9.419, 16.727], [3.021, 4.058, 24.28], [7.03, 7.481, 20.697], [5.784, 5.802, 22.515], [9.573, 10.725, 19.863], [1.775, 7.542, 20.71], [5.782, 9.304, 22.513], [10.71, 11.059, 24.328], [2.643, 9.433, 20.117], [8.268, 11.058, 24.278], [8.31, 9.308, 22.321], [5.784, 2.305, 22.51], [7.264, 9.194, 18.46], [3.018, 11.055, 24.276], [8.147, 2.562, 19.368], [9.568, 6.811, 14.455], [3.062, 2.31, 22.321], [4.534, 8.532, 16.485], [3.06, 9.309, 22.316], [3.174, 3.08, 17.791], [5.46, 11.054, 24.326], [5.458, 7.552, 24.328], [1.925, 8.623, 15.223], [8.03, 5.724, 20.103], [1.648, 11.06, 22.803], [9.764, 2.312, 20.386], [8.311, 5.806, 22.323], [10.709, 7.556, 24.329], [9.04, 3.768, 15.925], [8.266, 7.561, 24.279], [2.287, 6.123, 15.788], [6.902, 4.054, 22.803], [7.817, 3.283, 17.362], [1.652, 4.061, 22.805], [7.331, 9.059, 15.466], [1.88, 4.185, 20.618], [8.313, 2.31, 22.322], [0.627, 2.295, 18.955], [8.27, 4.058, 24.28], [6.219, 2.249, 20.033], [4.311, 9.303, 23.901], [9.561, 9.307, 23.906], [0.668, 5.936, 20.065], [6.898, 7.554, 22.804], [9.564, 5.806, 23.907], [3.017, 7.559, 24.272], [4.316, 2.304, 23.904], [3.897, 11.068, 19.431], [2.705, 2.321, 19.709], [6.899, 11.055, 22.803], [0.533, 9.309, 22.516], [6.757, 4.187, 20.748], [1.712, 0.698, 20.731], [1.487, 9.377, 18.491], [9.708, 4.476, 20.364], [9.565, 2.309, 23.908], [8.542, 10.679, 15.599], [0.534, 2.313, 22.517], [3.062, 5.804, 22.319], [1.647, 7.558, 22.8], [7.754, 5.09, 18.275], [1.287, 1.128, 16.569], [0.532, 5.808, 22.514], [7.556, 3.35, 14.224], [6.952, 1.21, 14.965], [5.964, 2.012, 18.06], [6.262, 3.724, 16.13], [2.458, 5.135, 13.318], [2.091, 10.862, 14.758], [4.235, 5.454, 20.305], [1.193, 4.052, 16.659], [3.968, 8.397, 19.035], [6.853, 10.921, 20.681], [8.874, 7.699, 11.985], [5.276, 9.863, 17.947], [4.436, 3.223, 20.18], [4.387, 0.659, 16.136], [5.491, 9.829, 14.459], [8.864, 1.343, 17.172], [8.581, 7.407, 16.452], [2.545, 7.706, 17.118]]}, "run_times": ["melt and quench of 2 cells with the learned potential PET-MAD, 64 runs (162 atoms): 2,190 to 7,304 s each on 4 vCPUs (AMD EPYC, Intel Xeon).", "r²SCAN relaxation, 128 runs (162 atoms): 320 to 14,587 s each on 16 vCPUs (AMD EPYC, Intel Xeon).", "HSE06 single point, 3 runs (162 atoms): 591 to 923 s each on 16 vCPUs (AMD EPYC)."]}